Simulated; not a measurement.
{"formula": "Cu2CdSiSe3S", "space_group": "Cm", "property": "point defect", "of": {"defect": "F on Se's site", "site": ["Se", "2a", 0.6423, 0, 0.2172]}, "method": {"name": "DD-RSH-CAM supercell at one k-point, with the atoms held where r²SCAN left them after a search in PBEsol, and corrected for its size", "program": "VASP 6.6.1, with our DFT code for the band gap and the permittivities, our DFT code for the step to the valence-band top, and pydefect 0.10.1 for the correction", "known_error": "Seventeen donors' levels were 0.19 eV from measured ones on average, but the six deeper than 0.1 eV were 0.4 off and the worst 1.7. Any check of this hybrid's levels against measurement, here or in the notes, used r²SCAN's step from the supercell's highest filled level to the valence-band top. None was repeated with the hybrid's own step, which is used here. That step is calculated in our DFT code, and is taken to be the same in VASP."}, "notes": ["Only the nearest neighbours are listed, so longer bonds may be left out.", "The remaining notes are on the crystal's structure and ground state.", "r²SCAN puts Cu's and Ag's filled d levels too high, so such a compound's gap is typically 0.6 to 1.1 eV too narrow, and can close."], "caution": "Some of these results are doubtful; see the notes after them.", "structure": {"cell": {"a": 7.996, "b": 8.022, "c": 6.658, "beta": 126.3}, "sites": [["Cu", "4b", 0, 0.2357, 0], ["Cd", "2a", 0.4883, 0, 0.4791], ["Si", "2a", 0.9994, 0, 0.4806], ["Se", "2a", 0.6423, 0, 0.2172], ["Se", "4b", 0.1274, 0.2235, 0.7484], ["S", "2a", 0.0897, 0, 0.2321]], "relaxed_in": "r²SCAN", "starting_structure": "a calculated one from the Open Quantum Materials Database"}, "values": {"host_band_gap_eV": 2.19, "stable_charges": [1, 0], "transition_levels": [{"charges": "+1/0", "above_valence_band_eV": 2.0, "below_conduction_band_eV": 0.18}]}, "ground_state": {"method": "r²SCAN", "program": "our DFT code", "energy_above_hull_meV_per_atom": 7, "magnetic_order": "none"}, "notes_on_the_results": {"notes": ["Charges from +1 to −1 were calculated, in a supercell of 48 atoms whose images lie 10.4 Å apart. There, at one mean-value k-point, away from Γ, VASP relaxed 13 defect structures with PBEsol, and then, with r²SCAN, the best at each charge that the defect held. A relaxation stops, often at its first step in the second functional, once it is predicted to gain under 4 meV more in the first or 8 meV in the second, and that gain is counted. One that runs out of steps may have up to 50 meV left. The size correction (after Kumagai and Oba) uses a static permittivity of 10.1 to 11.2 by axis. Of two sites it is on the one that is lowest at a charge of +1, by 0.10 eV in PBEsol. Its other charges were started only there, and on another site its levels may differ.", "VASP then ran DD-RSH-CAM on three of the defect's structures and on the perfect cell, with the atoms held. Those are the states that were stable in r²SCAN or might become so, and the hybrid hasn't tested any other charge. The valence-band top is the perfect cell's highest level, moved by DD-RSH-CAM's own step from its k-point to the true top, and the gap of 2.2 eV is DD-RSH-CAM's by our DFT code. The step from the perfect cell's highest filled level to the valence-band top is 0.29 eV, by two DD-RSH-CAM runs in our DFT code on r²SCAN's structures: the perfect supercell at its one k-point, and the crystal's own cell on a k-mesh. Having only one k-point shifts that level, usually downwards through the exact exchange, and counting the step from it cancels that error. DD-RSH-CAM's share of exact exchange falls from 100% at short range to 12% at long range, which is the inverse of the crystal's electronic permittivity, and is half way between at 0.4 Å. In our tests DD-RSH-CAM gives Cu₂O its measured gap, but makes those of CuCl, CuBr and CuI 0.5 to 0.8 eV too wide.", "As the Fermi level rises through the gap, the defect's charge goes from +1 to 0. (+1/0) lies 2.00 eV above the valence-band top and 0.18 eV below the conduction-band bottom. No negative state was found to be stable in the gap (though the crossing (0/−1) lies only 0.16 eV inside the conduction band).", "Counting from the valence-band top, the study from r²SCAN's energies, in HSE06's gap of 1.7 eV, has (+1/0) at 1.59 eV. That puts (+1/0) 0.08 eV below HSE06's conduction-band bottom.", "At a charge of +1, it has 1 Si at 1.61 Å, where Se had 1 Si at 2.30 Å, 2 Cu at 2.44 Å and 1 Cd at 2.66 Å (of which 2 Cu are now 3.48 Å away and 1 Cd is now 3.46 Å away), and lies 0.8 Å off the site. At a charge of 0, with one unpaired electron and 51% of the atoms' spin on one Cd, it has 1 Si at 1.62 Å and 1 Cd at 2.75 Å, where Se had 1 Si at 2.30 Å, 2 Cu at 2.44 Å and 1 Cd at 2.66 Å (of which 2 Cu are now 3.37 to 3.42 Å away), and lies 0.9 Å off the site.", "At a charge of 0, DD-RSH-CAM leaves a force of 0.8 eV/Å, net of any in the perfect cell, on an atom, so that state might gain up to some tenths of an eV by relaxing."]}, "run_times": {"this_property": ["Our DFT code, r²SCAN DFPT permittivity and Born charges with their ground state (8 atoms, 128 k-points, 432-point k-mesh for the density and further k-points of its own for the field's response): 93 s on 16 vCPUs (AMD EPYC).", "Our DFT code, RPA@r²SCAN dielectric matrix at one q-point with its ground state (8 atoms, 4 k-points, 718 empty bands, 150 eV screening cutoff): 24 s on 16 vCPUs (Intel Xeon).", "Our DFT code, DD-RSH-CAM single point (8 atoms, 100 k-points): 99 s on 16 vCPUs (Intel Xeon).", "Our DFT code, DD-RSH-CAM's screened stand-in single point with band energies (8 atoms, 100 k-points, bands at 2 k-points): 3.3 min on 16 vCPUs (Intel Xeon).", "Our DFT code, r²SCAN single point (8 atoms, 60 k-points): 9 s on 4 vCPUs (AMD EPYC).", "Our DFT code, HSE06 single point with band energies (8 atoms, 100 k-points, bands at 2 k-points): 2.0 min on 16 vCPUs (Intel Xeon).", "Our DFT code, r²SCAN single point with band energies (8 atoms, 5×5×5 k-mesh, bands at 4 k-points): 28 s on 4 vCPUs (Intel Xeon).", "Our DFT code, r²SCAN DFPT Γ-point phonons, permittivity and Born charges with their ground state (8 atoms, 128 k-points, 432-point k-mesh for the density and further k-points of its own for the field's response): 2.2 min on 16 vCPUs (AMD EPYC).", "pydefect, finite-size charge corrections, 14 runs: 2 to 5 s each on 4 vCPUs (Intel Xeon), summing to 45 s.", "Our DFT code, DD-RSH-CAM single point of the perfect supercell for the step to the valence-band top (48 atoms, 1 k-point): 34 s on 16 vCPUs (Intel Xeon).", "Our DFT code, DD-RSH-CAM single point with band edges for the step to the valence-band top (8 atoms, 125 k-points): 53 s on 16 vCPUs (Intel Xeon).", "Its runs, timed or not, include those on the perfect crystal, and the semilocal search for the defect's structures."]}}